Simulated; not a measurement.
{"material": "amorphous Hf₀.₈Be₀.₂O₁.₁N₀.₄₇ on Si", "family": "amorphous insulators on silicon, germanium and other cubic channels", "design": {"channel": "Si", "host": "Hf", "guest": "Be", "share": 0.2, "nitrogen": 0.3}, "what": "one periodic stack of amorphous Hf₀.₈Be₀.₂O₁.₁N₀.₄₇ and Si(001), with two interfaces", "formula": "Be9Hf37N26O60Si88", "method": "A stack is periodic, with two abrupt interfaces on Si(001), and has no native oxide, interlayer, hydrogen or fixed charge. The insulator has just enough extra anions to take the electrons of the faces' cut bonds. The insulator was melted and quenched between the faces by the learned potential PET-MAD, with every mass set to 25 u, under restraints that keep the channel whole, its back bonds free of anions, the anions apart and the film unpolarised. Then r²SCAN relaxed it for up to about eight steps at one k-point, with the channel's inner planes held, and lined up the two sides by the potentials at their atoms. The insulator's edges are medians over 6 cells of the glass alone, which PET-MAD quenched and r²SCAN relaxed. They are from PBE0 with 1/ε∞ of exact exchange, in one snapshot of PET-MAD's zero-point and 300 K vibrations. The channel's edges are HSE06's at r²SCAN's lattice, with the valence edge raised as spin–orbit coupling raises r²SCAN's. The code is our DFT code, but for the channel's lattice and spin–orbit shift and the glass's ε∞, which are VASP's.", "check_against_measurements": {"summary": "This method failed its check, against internal photoemission from one group on 12 channels and photoemission from seven groups on silicon. Between channels, a change in the insulator's conduction edge over the channel's valence edge was 0.68 eV off (root mean square), where 0.5 was allowed and predicting no change gives 0.70. A change of insulator was 0.69 eV off for electrons, against 0.64, and 0.87 for holes, against 0.92. Without silica, both were about twice as far off as predicting no change. Against internal photoemission, the conduction edges of insulators other than silica lay 0.5 eV too low on silicon, on average, and 0.5 eV too high on germanium. Barriers for holes were 0.7 eV too high on average, and Al₂O₃'s and HfO₂'s on silicon 0.9 to 2.3 eV too high. Nine of the alloy channels weren't compared, SiGe among them. The channel's gap, which the barrier for electrons subtracts, is unchecked, as are the density, the permittivity and the bonds.", "properties": {}}, "caveats": ["The potential feels no long-range field, and it sets where the ions near the interface end up, and so the interface's dipole. Melting eight pairs again in r²SCAN moved their mean barriers by up to 0.7 eV, and the standard errors leave that out.", "A stack has a gap if r²SCAN gives it over 0.3 eV at its one k-point. The others are averaged in, and the mean is unsound if they are the majority.", "By our own rule, a cell is partly crystallised if its cations' strongest Bragg peak is over half a perfect crystal's. Glassy ones have 0.15 to 0.4 of it, and some lie between.", "The hybrid's gaps of these glasses can miss those of real films by about 2 eV either way. Silica's is 9.9 eV against a measured 8.9 (Afanas'ev and Stesmans, 2000)."], "against_photoemission": "This very pair wasn't compared. In the check's HfO₂ on Si, the insulator's conduction edge over the channel's valence edge is 0.65 eV below the median of 3 series of measurements (whose values span 0.1 eV), and the barrier for holes is 1.12 eV above the median of 6 series of measurements (whose values span 0.6 eV). In the check's Hf₀.₉Si₀.₁O₂ on Si, the insulator's conduction edge over the channel's valence edge is 0.25 eV below one group's measured value, and the barrier for holes is 0.63 eV above one group's measured value. Nitrogen moves the valence edge, and this design may miss by another amount.", "this_stack": {"electron_barrier_ev": 1.519, "hole_barrier_ev": 1.661, "r2scan_gap_at_one_k_point_ev": 0.162}, "mean_of_all_stacks": {"electron_barrier_ev": 1.17, "hole_barrier_ev": 2.009, "percent_with_a_gap": 80.0}, "partly_crystallised": false, "strongest_bragg_peak_of_the_cations": 0.178, "mean_atom_of_the_channel_faces": {"bonds_to_insulator_anions": 1.875, "bonds_to_insulator_cations": 0.062, "bonds_along_the_face": 0.125, "share_with_under_four_bonds": 0.0}, "largest_force_left_ev_angstrom": 0.535, "quench_ps": 13.8, "structure_from_learned_potential": {"lattice_angstrom": [[10.88, 0.0, 0.0], [0.0, 10.88, 0.0], [0.0, 0.0, 29.95]], "sites_fractional": [["Si", 0.9937, 0.9802, 0.4461], ["Si", 0.2579, 0.279, 0.4603], ["Si", 0.0567, 0.5416, 0.4547], ["Si", 0.2035, 0.7115, 0.453], ["Si", 0.5162, 0.0083, 0.4554], ["Si", 0.7263, 0.2206, 0.4507], ["Si", 0.4806, 0.4765, 0.4533], ["Si", 0.8021, 0.7621, 0.4594], ["Si", 0.1245, 0.3766, 0.4095], ["Si", 0.3674, 0.1235, 0.4139], ["Si", 0.1262, 0.8626, 0.4035], ["Si", 0.3737, 0.628, 0.4115], ["Si", 0.6224, 0.3698, 0.4075], ["Si", 0.8706, 0.1178, 0.4056], ["Si", 0.6344, 0.8641, 0.4142], ["Si", 0.89, 0.6205, 0.4095], ["Si", 0.9979, 0.2508, 0.3642], ["Si", 0.2512, 0.9999, 0.3642], ["Si", 0.9975, 0.7455, 0.3601], ["Si", 0.2521, 0.5005, 0.3639], ["Si", 0.4934, 0.245, 0.3641], ["Si", 0.7446, 0.9926, 0.363], ["Si", 0.5018, 0.7502, 0.366], ["Si", 0.7523, 0.4994, 0.3652], ["Si", 0.125, 0.125, 0.3179], ["Si", 0.375, 0.375, 0.3179], ["Si", 0.125, 0.625, 0.3179], ["Si", 0.375, 0.875, 0.3179], ["Si", 0.625, 0.125, 0.3179], ["Si", 0.875, 0.375, 0.3179], ["Si", 0.625, 0.625, 0.3179], ["Si", 0.875, 0.875, 0.3179], ["Si", 0.0, 0.0, 0.2724], ["Si", 0.25, 0.25, 0.2724], ["Si", 0.0, 0.5, 0.2724], ["Si", 0.25, 0.75, 0.2724], ["Si", 0.5, 0.0, 0.2724], ["Si", 0.75, 0.25, 0.2724], ["Si", 0.5, 0.5, 0.2724], ["Si", 0.75, 0.75, 0.2724], ["Si", 0.125, 0.375, 0.227], ["Si", 0.375, 0.125, 0.227], ["Si", 0.125, 0.875, 0.227], ["Si", 0.375, 0.625, 0.227], ["Si", 0.625, 0.375, 0.227], ["Si", 0.875, 0.125, 0.227], ["Si", 0.625, 0.875, 0.227], ["Si", 0.875, 0.625, 0.227], ["Si", 0.0, 0.25, 0.1816], ["Si", 0.25, 0.0, 0.1816], ["Si", 0.0, 0.75, 0.1816], ["Si", 0.25, 0.5, 0.1816], ["Si", 0.5, 0.25, 0.1816], ["Si", 0.75, 0.0, 0.1816], ["Si", 0.5, 0.75, 0.1816], ["Si", 0.75, 0.5, 0.1816], ["Si", 0.125, 0.125, 0.1362], ["Si", 0.375, 0.375, 0.1362], ["Si", 0.125, 0.625, 0.1362], ["Si", 0.375, 0.875, 0.1362], ["Si", 0.625, 0.125, 0.1362], ["Si", 0.875, 0.375, 0.1362], ["Si", 0.625, 0.625, 0.1362], ["Si", 0.875, 0.875, 0.1362], ["Si", 0.9952, 0.9987, 0.0898], ["Si", 0.2484, 0.2537, 0.0914], ["Si", 0.004, 0.5031, 0.0865], ["Si", 0.2538, 0.7461, 0.089], ["Si", 0.4957, 0.0026, 0.0897], ["Si", 0.7509, 0.2546, 0.0911], ["Si", 0.4997, 0.5054, 0.0892], ["Si", 0.7462, 0.7601, 0.089], ["Si", 0.1418, 0.3782, 0.0408], ["Si", 0.3726, 0.1338, 0.0452], ["Si", 0.129, 0.8752, 0.046], ["Si", 0.3754, 0.6242, 0.0391], ["Si", 0.6384, 0.3905, 0.0453], ["Si", 0.8687, 0.1282, 0.0448], ["Si", 0.6229, 0.8919, 0.0408], ["Si", 0.8825, 0.6467, 0.0434], ["Si", 0.0255, 0.2265, 0.0045], ["Si", 0.2237, 0.0238, 0.0016], ["Si", 0.0046, 0.7719, 0.9931], ["Si", 0.2943, 0.47, 0.9871], ["Si", 0.4991, 0.2718, 0.0052], ["Si", 0.7051, 0.0621, 0.9946], ["Si", 0.5196, 0.7415, 0.9969], ["Si", 0.7491, 0.5398, 0.9971], ["O", 0.2582, 0.199, 0.7985], ["O", 0.3669, 0.3812, 0.459], ["N", 0.5788, 0.5045, 0.7897], ["O", 0.9905, 0.1476, 0.5467], ["Hf", 0.1439, 0.8647, 0.6978], ["O", 0.8945, 0.8803, 0.4683], ["Be", 0.8057, 0.0509, 0.5936], ["O", 0.5245, 0.0029, 0.6146], ["N", 0.4566, 0.2302, 0.5462], ["O", 0.5566, 0.4942, 0.897], ["Hf", 0.1494, 0.5388, 0.7065], ["O", 0.3831, 0.7841, 0.5931], ["Hf", 0.8814, 0.569, 0.5483], ["O", 0.219, 0.5737, 0.572], ["Hf", 0.9761, 0.0772, 0.7549], ["O", 0.9522, 0.8925, 0.9629], ["N", 0.2117, 0.7562, 0.5071], ["O", 0.3024, 0.588, 0.6569], ["Hf", 0.8885, 0.3929, 0.9175], ["Be", 0.3331, 0.6226, 0.6004], ["O", 0.3799, 0.1799, 0.6769], ["O", 0.2996, 0.7942, 0.8623], ["N", 0.2055, 0.2641, 0.5144], ["N", 0.9706, 0.3855, 0.5881], ["N", 0.1122, 0.1164, 0.9773], ["O", 0.2728, 0.8437, 0.7823], ["O", 0.4594, 0.3128, 0.8092], ["O", 0.6297, 0.6347, 0.9842], ["Hf", 0.6126, 0.376, 0.8441], ["N", 0.0656, 0.6409, 0.8446], ["Hf", 0.143, 0.4047, 0.5638], ["O", 0.4465, 0.0552, 0.792], ["Be", 0.8215, 0.9004, 0.9402], ["N", 0.7989, 0.5409, 0.9414], ["N", 0.4975, 0.7731, 0.9412], ["Hf", 0.4199, 0.6868, 0.698], ["O", 0.4453, 0.5171, 0.5969], ["O", 0.1135, 0.017, 0.8093], ["O", 0.074, 0.176, 0.636], ["O", 0.8003, 0.5635, 0.755], ["N", 0.1598, 0.0621, 0.7165], ["Hf", 0.2002, 0.2307, 0.6808], ["O", 0.9558, 0.3076, 0.9664], ["O", 0.4956, 0.2802, 0.8953], ["N", 0.0218, 0.8478, 0.7569], ["O", 0.0067, 0.7025, 0.5674], ["O", 0.7291, 0.0945, 0.5526], ["Hf", 0.8361, 0.1973, 0.8336], ["N", 0.7296, 0.4292, 0.5698], ["Hf", 0.9198, 0.2948, 0.6575], ["Hf", 0.0672, 0.0388, 0.5942], ["Be", 0.1119, 0.1375, 0.5161], ["N", 0.4646, 0.9543, 0.5059], ["N", 0.8056, 0.605, 0.851], ["Be", 0.4788, 0.8603, 0.6235], ["O", 0.5477, 0.3102, 0.6294], ["N", 0.4169, 0.3765, 0.973], ["Hf", 0.9354, 0.5018, 0.8138], ["N", 0.9889, 0.2301, 0.793], ["Hf", 0.9142, 0.7109, 0.7313], ["O", 0.8158, 0.1793, 0.6188], ["Hf", 0.4061, 0.4486, 0.7674], ["Hf", 0.5442, 0.4009, 0.5591], ["Hf", 0.3819, 0.8872, 0.9106], ["Hf", 0.6286, 0.1354, 0.91], ["Hf", 0.615, 0.1185, 0.772], ["O", 0.5541, 0.724, 0.8479], ["N", 0.6072, 0.2574, 0.7265], ["Be", 0.3105, 0.1811, 0.5441], ["O", 0.5207, 0.7489, 0.7546], ["Hf", 0.3902, 0.1809, 0.851], ["O", 0.2241, 0.0885, 0.8815], ["Hf", 0.1944, 0.5019, 0.8745], ["Hf", 0.1096, 0.8231, 0.818], ["Hf", 0.9387, 0.7695, 0.6271], ["Hf", 0.9423, 0.7006, 0.8953], ["Hf", 0.6428, 0.6589, 0.9118], ["O", 0.2923, 0.3833, 0.7141], ["N", 0.8194, 0.7984, 0.6804], ["O", 0.3313, 0.5456, 0.8271], ["O", 0.242, 0.5187, 0.938], ["Hf", 0.3152, 0.8803, 0.54], ["O", 0.3178, 0.839, 0.6928], ["O", 0.0232, 0.8691, 0.8776], ["O", 0.9732, 0.1347, 0.8811], ["N", 0.0442, 0.52, 0.5112], ["Hf", 0.2684, 0.0323, 0.7712], ["O", 0.6208, 0.1188, 0.4684], ["Be", 0.4797, 0.3969, 0.9247], ["O", 0.9091, 0.1695, 0.7043], ["O", 0.0977, 0.8906, 0.6348], ["Hf", 0.8407, 0.2692, 0.5564], ["N", 0.5121, 0.5078, 0.7025], ["O", 0.7968, 0.2858, 0.4916], ["O", 0.6159, 0.0155, 0.7109], ["O", 0.2515, 0.3406, 0.6212], ["O", 0.8948, 0.9429, 0.5977], ["O", 0.3054, 0.6121, 0.748], ["O", 0.0711, 0.3784, 0.6864], ["O", 0.8005, 0.0684, 0.7831], ["Hf", 0.5523, 0.1585, 0.6676], ["O", 0.7905, 0.6781, 0.5041], ["Hf", 0.6838, 0.66, 0.8026], ["O", 0.7585, 0.7982, 0.7676], ["Hf", 0.4051, 0.4148, 0.6528], ["N", 0.6401, 0.1736, 0.837], ["O", 0.2511, 0.9396, 0.9537], ["O", 0.7828, 0.4247, 0.668], ["O", 0.7557, 0.2866, 0.8951], ["N", 0.0223, 0.4007, 0.8665], ["Hf", 0.671, 0.4363, 0.7259], ["Be", 0.1283, 0.6556, 0.5409], ["Be", 0.7685, 0.4902, 0.6202], ["O", 0.7805, 0.7896, 0.9119], ["O", 0.2595, 0.3291, 0.8673], ["O", 0.0394, 0.6781, 0.9519], ["N", 0.7477, 0.0221, 0.941], ["O", 0.5345, 0.4985, 0.5026], ["N", 0.5948, 0.1716, 0.9772], ["N", 0.2285, 0.0452, 0.5568], ["Hf", 0.1142, 0.2213, 0.8433], ["O", 0.7862, 0.3688, 0.8121], ["O", 0.8266, 0.619, 0.6115], ["Hf", 0.6637, 0.8414, 0.711], ["O", 0.4741, 0.0341, 0.8894], ["Hf", 0.5491, 0.0744, 0.5515], ["N", 0.0523, 0.6861, 0.6806], ["Hf", 0.3939, 0.7147, 0.8098], ["Hf", 0.0794, 0.0204, 0.9178], ["O", 0.0353, 0.5531, 0.7581], ["O", 0.5459, 0.784, 0.6613], ["O", 0.0884, 0.0595, 0.4745]]}, "structure_after_r2scan": {"lattice_angstrom": [[10.88, 0.0, 0.0], [0.0, 10.88, 0.0], [0.0, 0.0, 29.95]], "sites_fractional": [["Si", 0.9826, 0.9709, 0.4495], ["Si", 0.2556, 0.2728, 0.4607], ["Si", 0.0363, 0.5247, 0.4582], ["Si", 0.193, 0.6953, 0.4607], ["Si", 0.5081, 0.0111, 0.4525], ["Si", 0.7228, 0.2126, 0.4526], ["Si", 0.4788, 0.4688, 0.4563], ["Si", 0.7853, 0.7604, 0.4589], ["Si", 0.1195, 0.3733, 0.4104], ["Si", 0.3624, 0.1243, 0.4113], ["Si", 0.1254, 0.8552, 0.408], ["Si", 0.3677, 0.6234, 0.4141], ["Si", 0.6229, 0.3673, 0.4086], ["Si", 0.8692, 0.1144, 0.4062], ["Si", 0.6267, 0.8637, 0.4128], ["Si", 0.8823, 0.6172, 0.4108], ["Si", 0.996, 0.2475, 0.3647], ["Si", 0.2456, 0.9944, 0.3652], ["Si", 0.9959, 0.7434, 0.3625], ["Si", 0.2488, 0.4979, 0.3653], ["Si", 0.4926, 0.2456, 0.3644], ["Si", 0.7428, 0.9906, 0.3634], ["Si", 0.4959, 0.7456, 0.3666], ["Si", 0.7494, 0.4974, 0.3654], ["Si", 0.125, 0.125, 0.3179], ["Si", 0.375, 0.375, 0.3179], ["Si", 0.125, 0.625, 0.3179], ["Si", 0.375, 0.875, 0.3179], ["Si", 0.625, 0.125, 0.3179], ["Si", 0.875, 0.375, 0.3179], ["Si", 0.625, 0.625, 0.3179], ["Si", 0.875, 0.875, 0.3179], ["Si", 0.0, 0.0, 0.2724], ["Si", 0.25, 0.25, 0.2724], ["Si", 0.0, 0.5, 0.2724], ["Si", 0.25, 0.75, 0.2724], ["Si", 0.5, 0.0, 0.2724], ["Si", 0.75, 0.25, 0.2724], ["Si", 0.5, 0.5, 0.2724], ["Si", 0.75, 0.75, 0.2724], ["Si", 0.125, 0.375, 0.227], ["Si", 0.375, 0.125, 0.227], ["Si", 0.125, 0.875, 0.227], ["Si", 0.375, 0.625, 0.227], ["Si", 0.625, 0.375, 0.227], ["Si", 0.875, 0.125, 0.227], ["Si", 0.625, 0.875, 0.227], ["Si", 0.875, 0.625, 0.227], ["Si", 0.0, 0.25, 0.1816], ["Si", 0.25, 0.0, 0.1816], ["Si", 0.0, 0.75, 0.1816], ["Si", 0.25, 0.5, 0.1816], ["Si", 0.5, 0.25, 0.1816], ["Si", 0.75, 0.0, 0.1816], ["Si", 0.5, 0.75, 0.1816], ["Si", 0.75, 0.5, 0.1816], ["Si", 0.125, 0.125, 0.1362], ["Si", 0.375, 0.375, 0.1362], ["Si", 0.125, 0.625, 0.1362], ["Si", 0.375, 0.875, 0.1362], ["Si", 0.625, 0.125, 0.1362], ["Si", 0.875, 0.375, 0.1362], ["Si", 0.625, 0.625, 0.1362], ["Si", 0.875, 0.875, 0.1362], ["Si", 0.995, 0.998, 0.0906], ["Si", 0.2486, 0.2523, 0.092], ["Si", 0.0048, 0.5014, 0.0874], ["Si", 0.254, 0.745, 0.0899], ["Si", 0.4955, 0.0017, 0.0903], ["Si", 0.7508, 0.2546, 0.0919], ["Si", 0.4999, 0.5051, 0.0898], ["Si", 0.7459, 0.7589, 0.0899], ["Si", 0.1412, 0.3763, 0.0415], ["Si", 0.3713, 0.1307, 0.0458], ["Si", 0.1282, 0.8724, 0.0475], ["Si", 0.3734, 0.6225, 0.0398], ["Si", 0.6379, 0.3889, 0.0464], ["Si", 0.8682, 0.127, 0.0462], ["Si", 0.6224, 0.8891, 0.0417], ["Si", 0.8806, 0.6425, 0.0451], ["Si", 0.0249, 0.2235, 0.0064], ["Si", 0.2223, 0.0192, 0.003], ["Si", 0.0026, 0.7668, 0.9961], ["Si", 0.2944, 0.4659, 0.9891], ["Si", 0.4994, 0.2683, 0.0076], ["Si", 0.7058, 0.0587, 0.9973], ["Si", 0.5184, 0.7383, 0.9983], ["Si", 0.7468, 0.5381, 0.9983], ["O", 0.2563, 0.1885, 0.8013], ["O", 0.367, 0.3715, 0.4593], ["N", 0.5764, 0.4963, 0.7921], ["O", 0.9984, 0.1767, 0.5528], ["Hf", 0.1408, 0.852, 0.6978], ["O", 0.8807, 0.8741, 0.4699], ["Be", 0.7682, 0.0321, 0.6025], ["O", 0.5917, 0.0012, 0.6238], ["N", 0.4552, 0.2048, 0.5537], ["O", 0.5551, 0.4871, 0.8992], ["Hf", 0.1447, 0.5197, 0.7088], ["O", 0.4254, 0.875, 0.5865], ["Hf", 0.8516, 0.5669, 0.5462], ["O", 0.1844, 0.5351, 0.5744], ["Hf", 0.9714, 0.0536, 0.7588], ["O", 0.9482, 0.885, 0.9656], ["N", 0.2091, 0.737, 0.5154], ["O", 0.291, 0.5561, 0.6591], ["Hf", 0.8858, 0.3862, 0.9193], ["Be", 0.2912, 0.5297, 0.6067], ["O", 0.4025, 0.1824, 0.6782], ["O", 0.2954, 0.7898, 0.8615], ["N", 0.2058, 0.2534, 0.5142], ["N", 0.9409, 0.3725, 0.6025], ["N", 0.109, 0.1104, 0.9801], ["O", 0.2666, 0.8299, 0.7806], ["O", 0.4557, 0.3065, 0.8127], ["O", 0.6275, 0.6319, 0.9861], ["Hf", 0.6098, 0.3681, 0.8465], ["N", 0.0595, 0.6333, 0.849], ["Hf", 0.0937, 0.3742, 0.5612], ["O", 0.4453, 0.0449, 0.7961], ["Be", 0.8177, 0.8947, 0.943], ["N", 0.7982, 0.5352, 0.9437], ["N", 0.493, 0.7681, 0.9426], ["Hf", 0.4175, 0.6664, 0.6952], ["O", 0.4252, 0.4836, 0.5991], ["O", 0.1162, 0.0024, 0.813], ["O", 0.0663, 0.1552, 0.6414], ["O", 0.8012, 0.5546, 0.7591], ["N", 0.1655, 0.0449, 0.7186], ["Hf", 0.2045, 0.2146, 0.6824], ["O", 0.9541, 0.3067, 0.9692], ["O", 0.4917, 0.2723, 0.8988], ["N", 0.0158, 0.8385, 0.759], ["O", 0.9933, 0.6903, 0.5656], ["O", 0.7194, 0.0831, 0.555], ["Hf", 0.8362, 0.19, 0.8364], ["N", 0.7242, 0.4164, 0.5698], ["Hf", 0.9155, 0.271, 0.6644], ["Hf", 0.0489, 0.0298, 0.5959], ["Be", 0.1137, 0.1286, 0.5202], ["N", 0.4467, 0.9576, 0.5005], ["N", 0.7999, 0.6036, 0.8539], ["Be", 0.5133, 0.8748, 0.6259], ["O", 0.5638, 0.3066, 0.6323], ["N", 0.4172, 0.3736, 0.9759], ["Hf", 0.9323, 0.4998, 0.8169], ["N", 0.9868, 0.2116, 0.7955], ["Hf", 0.9109, 0.7, 0.7323], ["O", 0.7836, 0.165, 0.6277], ["Hf", 0.4036, 0.4385, 0.7696], ["Hf", 0.5386, 0.3809, 0.5623], ["Hf", 0.3773, 0.8798, 0.9111], ["Hf", 0.6268, 0.1287, 0.9128], ["Hf", 0.6178, 0.1037, 0.7762], ["O", 0.5483, 0.7182, 0.8486], ["N", 0.6276, 0.2462, 0.7318], ["Be", 0.3056, 0.1732, 0.5467], ["O", 0.515, 0.7348, 0.7527], ["Hf", 0.3889, 0.1728, 0.8537], ["O", 0.2224, 0.0835, 0.8848], ["Hf", 0.1926, 0.4935, 0.8764], ["Hf", 0.1069, 0.812, 0.82], ["Hf", 0.931, 0.7552, 0.6282], ["Hf", 0.9387, 0.6972, 0.8994], ["Hf", 0.6387, 0.6538, 0.9123], ["O", 0.2911, 0.3627, 0.7194], ["N", 0.815, 0.7841, 0.6817], ["O", 0.3258, 0.5398, 0.8284], ["O", 0.2415, 0.5118, 0.9398], ["Hf", 0.306, 0.8893, 0.5372], ["O", 0.3083, 0.8101, 0.6887], ["O", 0.0209, 0.8624, 0.8804], ["O", 0.9727, 0.1304, 0.8848], ["N", 0.9985, 0.4762, 0.5122], ["Hf", 0.2682, 0.021, 0.7744], ["O", 0.6147, 0.114, 0.4682], ["Be", 0.4767, 0.3908, 0.9267], ["O", 0.9, 0.1306, 0.7072], ["O", 0.0884, 0.8824, 0.6355], ["Hf", 0.8202, 0.2517, 0.5612], ["N", 0.5082, 0.4894, 0.7055], ["O", 0.7884, 0.2679, 0.4955], ["O", 0.6159, 0.0048, 0.7154], ["O", 0.2488, 0.3201, 0.6272], ["O", 0.8782, 0.9377, 0.6007], ["O", 0.3041, 0.5985, 0.748], ["O", 0.0685, 0.3516, 0.6945], ["O", 0.7999, 0.0512, 0.7901], ["Hf", 0.5876, 0.1553, 0.6698], ["O", 0.7629, 0.6824, 0.5046], ["Hf", 0.6795, 0.6535, 0.8042], ["O", 0.7525, 0.7894, 0.7679], ["Hf", 0.4107, 0.3802, 0.6587], ["N", 0.6381, 0.1666, 0.8402], ["O", 0.2518, 0.9339, 0.9559], ["O", 0.7891, 0.4109, 0.6739], ["O", 0.7524, 0.279, 0.8991], ["N", 0.0194, 0.3915, 0.8678], ["Hf", 0.6735, 0.4272, 0.7287], ["Be", 0.1243, 0.6513, 0.5495], ["Be", 0.808, 0.4594, 0.6213], ["O", 0.7752, 0.7837, 0.9159], ["O", 0.2577, 0.3233, 0.8696], ["O", 0.0388, 0.672, 0.9555], ["N", 0.7474, 0.0178, 0.944], ["O", 0.5275, 0.484, 0.5065], ["N", 0.5951, 0.1662, 0.9808], ["N", 0.2106, 0.0426, 0.5586], ["Hf", 0.1134, 0.2135, 0.8453], ["O", 0.7866, 0.3627, 0.8172], ["O", 0.8244, 0.6037, 0.6127], ["Hf", 0.6579, 0.8303, 0.7116], ["O", 0.4722, 0.0264, 0.8928], ["Hf", 0.5405, 0.0453, 0.5544], ["N", 0.0473, 0.6716, 0.6819], ["Hf", 0.3896, 0.7059, 0.8087], ["Hf", 0.0769, 0.0142, 0.9197], ["O", 0.0372, 0.5445, 0.7615], ["O", 0.5421, 0.7724, 0.661], ["O", 0.0661, 0.04, 0.4844]]}, "definitions": "The barrier for holes is the channel's valence edge less the insulator's, and that for electrons is the insulator's conduction edge less the channel's. By our own rule, the glass's valence edge passes over one filled level for every 20 anions, which in oxides usually puts it 0.2 to 0.7 eV under the highest, and with nitrogen can put it further. Its conduction edge passes over up to as many empty levels that are spread over fewer than ten atoms.", "run_times": ["r²SCAN and HSE06 on the channel's crystal in our DFT code (8 atoms): 26 s on 16 vCPUs (Intel Xeon).", "melt, quench and vibrations of the glass with PET-MAD, 6 runs (108 atoms): 1,067 to 4,446 s each on 4 vCPUs (AMD EPYC, Intel Xeon).", "r²SCAN relaxation of the glass in our DFT code, 6 runs (108 atoms): 284 to 1,120 s each on 16 vCPUs (AMD EPYC, Intel Xeon).", "levels of the glass in our DFT code, once with HSE06 and twice with dielectric-dependent PBE0, 6 runs (108 atoms): 566 to 834 s each on 16 vCPUs (AMD EPYC, Intel Xeon).", "melt and quench of the insulator on the channel with PET-MAD, 10 runs (220 atoms): 476 to 1,952 s each on 16 vCPUs (AMD EPYC, Intel Xeon).", "r²SCAN relaxation of the stack in our DFT code, 10 runs (220 atoms): 134 to 892 s each on 16 vCPUs (AMD EPYC, Intel Xeon)."]}